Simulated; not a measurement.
{"formula": "Sm2SCl4", "space_group": "C2/c", "property": "vacancy", "of": {"defect": "S vacancy", "charge": 0}, "method": {"name": "r²SCAN supercell, relaxed in a fixed cell", "program": "our DFT code", "known_error": "In 25 pure metals the vacancy's energy was 0.3 eV from the measured one on average and up to 1.1 eV off, and five vacancies other than O's in compounds with a gap were 0.2 to 1.1 eV too low; no alloy or metallic compound was checked, and of magnetic compounds only two oxides, whose O vacancies were 0.3 and 0.9 eV too high."}, "notes": ["It is in a supercell of 84 atoms that repeats every 13.6 Å.", "The 4f electrons of Sm are held in the core, so a vacancy's electrons or holes can't change their number here. If they do in the real crystal, the vacancy takes less energy.", "In the compound the chemical potential of S is at most its element's, and wherever it is lower, the vacancy costs less by as much.", "Only the neutral defect was calculated, though in a crystal with a gap a charged one may cost less.", "The remaining notes are on the crystal's structure and ground state.", "Sm is calculated as trivalent, with its 4f electrons held in the core, so their moment and levels are left out. Its PAW file is pslibrary's, regenerated with an added f projector that was set by agreement with VASP.", "Sm's empty 4f level may really lie below the conduction band, and narrow the gap.", "The gap in r²SCAN is usually too narrow, unless a real 4f level lies inside it."], "structure": {"cell": {"a": 15.259, "b": 6.429, "c": 7.032, "beta": 98.06}, "sites": [["Sm", "8f", 0.1073, 0.2072, 0.0778], ["S", "4e", 0, 0.9347, 0.25], ["Cl", "8f", 0.0885, 0.3952, 0.4245], ["Cl", "8f", 0.2202, 0.0804, 0.8198]], "relaxed_in": "r²SCAN", "starting_structure": "a measured one from the Crystallography Open Database"}, "values": {"formation_energy_with_its_atom_put_in_its_element_eV": 4.6, "the_same_with_no_atom_moved_eV": 4.76, "element_as": "orthorhombic S₈ (space group Fddd)", "change_of_net_moment_without_4f_moments_muB": 0.0}, "ground_state": {"method": "r²SCAN", "program": "our DFT code", "energy_above_hull_meV_per_atom": 2, "magnetic_order_without_4f_moments": "none"}, "notes_on_the_results": {"notes": ["Relaxing moves the nearest atoms: 4 Sm by 0.05 Å inwards on average; 2 Cl by 0.19 Å inwards.", "The crystal's gap in r²SCAN is 3.91 eV, and the vacancy leaves 2.0 electrons in it, about 2.8 eV above the valence band.", "A learned potential (PET-OMat) gave DFT its first guess, and found no other low minimum by pushing the atoms around this vacancy."]}, "run_times": {"this_property": ["The learned potential PET-OMat, relaxations of a supercell with a vacancy (83 atoms, 1 defect position): 82 s on 16 vCPUs (AMD EPYC).", "Our DFT code, r²SCAN relaxation in a fixed cell, 2 runs (4 k-points): 33 s (84 atoms, 5 steps) and 55 s (83 atoms, 8 steps) on 16 vCPUs (AMD EPYC).", "Our DFT code, r²SCAN single point, 4 runs (83 atoms): from 21 s (4 k-points) to 46 s (4 k-points, spin-polarised) on 16 vCPUs (AMD EPYC), summing to 2.4 min.", "Our DFT code, r²SCAN single point, 2 runs (14 atoms): 11 s (24 k-points) and 15 s (48 k-points) on 4 vCPUs (AMD EPYC).", "Together these used 85 vCPU-minutes.", "Its runs, timed or not, include those on the perfect crystal, but not any shared ones behind its element's energy."]}}